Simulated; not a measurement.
{"property": "capture of carriers at a defect's level", "host": "α-quartz SiO₂", "formula": "SiO2", "space_group": "P3_221", "defect": "B on a site of Si next to an interstitial K", "symbol": "B_Si–K_i", "level": "(+1/0)", "series": ["Capture at the levels of B_Si–K_i in α-quartz SiO₂", "Capture at the (+1/0) level of B_Si in α-quartz SiO₂, alone and with a neighbouring defect", "Capture at the (+1/0) level of K_i in α-quartz SiO₂, alone and with a neighbouring defect"], "method": "Every value is calculated by DFT, and not measured, in our plane-wave PAW DFT code. Each is under its method's name: the screened hybrid HSE06; DD-r²SCAN, which is r²SCAN with a share of 1/ε∞ = 0.417 of unscreened exact exchange; the middle-range hybrid HISS; or plain r²SCAN, whose gap is too narrow. The cell has 144 sites, on r²SCAN's lattice, with one mean-value k-point and smooth cutoffs centred on 510 eV (HSE06 and HISS) and 540 eV (DD-r²SCAN and r²SCAN). Each charge's start came from a search of many sites, shapes and spins in r²SCAN and HSE06, on an earlier build. HSE06 relaxed those starts. To find two states that a downhill path joins, one charge's structure is then given the other charge and relaxed. Each method relaxed both states at those spins, and followed each along the line through the minima, with closed shells kept unpolarised. Lower electronic states were searched for at both minima's structures, and not at the other points. The points take a looser SCF tolerance than the default, which moved a test's energy by under 0.2 meV. Where the carrier leaves its orbital on the defect, the difference of the two curves is extended as a straight line. Levels have Kumagai and Oba's correction (Phys. Rev. B 89, 195205), and count from that method's own band edges. The ions beyond the cell are added, as a second vibration that a point charge displaces, to the relaxation energies, Huang–Rhys factors, light, barriers and cross-sections. Cross-sections follow Alkauskas, Yan and Van de Walle (Phys. Rev. B 90, 075202), on each method's anharmonic curves. All take HSE06's electron–phonon coupling with the bands within 26 meV of the edge, uncorrected for the cell's charge, and a point charge's Sommerfeld factor at HSE06's harmonic mean mass. That analysis is by our own code. There is no spin–orbit coupling, dispersion term, vibrational entropy or narrowing of the gap by vibrations.", "lab_check": {"result": "This kind missed most of the marks that were set before it was compared with measurements. Only its levels passed. The figures are HSE06's, mostly for Si, Ge and GaN, and no gate oxide or silicon nitride was checked.", "levels": "Passed in HSE06 and DD-r²SCAN, and missed in the other two. 55 of 57 were found, and missed by 0.13 eV on average (10% of the gap), and by up to 0.67. DD-r²SCAN's missed by 0.13, HISS's by 0.18 and r²SCAN's by 0.28. Differences within a host missed by 0.14 eV, which is 90% of their mean size, though those over 0.2 eV had the right sign in 93% of pairs. The only three in oxides (Ga₂O₃ and ZnO) were all about 0.4 eV too shallow (34 to 71% of their depth). HSE06's gaps of GaN and AlN are 8% too narrow, and the other hybrids' 5 to 16% too wide. Oxides' gaps may be further off.", "relaxation_energies": "Missed. 20 were too large by 0.17 eV on average (53% of the measured mean), as an offset and not a factor, and the other hybrids' were larger still. In GaN about 0.07 eV of that comes from how the measured ones are defined. Changes within a host were good to 28%, and those over 0.1 eV had the right sign in 96% of pairs. Ten phonon energies were 37% too low, largely as they leave out the ions beyond the cell.", "light": "Missed. All 16 energies were too low, by 0.45 eV on average (17%; DD-r²SCAN's missed by 12% and HISS's by 11%) and by up to 1.3 in ZnO, though changes over 0.2 eV within a host all had the right sign. Ten widths in GaN were within 11% on average, but their order was unreliable.", "cross_sections": "Missed badly. 30 of 44 got a value. The 16 that release under three times their relaxation energy were off by a median factor of 10, and by up to 10⁵. The other 14 were off by a median factor of about 6,000, and by up to 10¹⁰ or more, nearly all too low, as were all 7 at attractive centres.", "barriers": "Missed. The cross-sections' own had a value for only 11, which missed by 0.02 eV on average, or as much as their size. Of the 16 classical barriers on the curves, 8 were under 0.1 eV, and the rest were 0.12 to 2.3 eV. So a high barrier or a small cross-section here doesn't show that the real capture is slow."}, "known_error": "A random sample, of 69 levels of 25 defects, was repeated in HSE06 in a cell about twice as large, at one k-point. In gaps over 2 eV the levels moved by 0.3% of the gap on average, the relaxation energies by 1.5% of their mean and the barriers by 5% of theirs. In narrower gaps those were 1.3%, 7% and 27%, the last mostly in a few cases. Cross-sections typically moved under twofold, but at worst by over 10⁵ (in Ge). By the later, fuller set of those repeats, about one in nine distances between the minima, and one in seven Huang–Rhys factors, moved by 10% or more. Searching 26 crossings in all coordinates changed their barriers by about 20% of their mean, and lowered 5 by over 0.1 eV. In a small cell, VASP's HSE06 repeated 172 sums of the two relaxation energies to 0.3% of their mean in the wider gaps, and to 0.5% in the narrower. In one more it ended in another electronic state, and was 55% higher. A barrier that rests on an extended curve is rough. Searching 61 defects again, with three times the random moves, found a lower state at 7 of their 183 stable charges (4%).", "definitions": "Q is the mass-weighted distance along the straight line from the higher charge's minimum (x = 0) to the lower's (x = 1). A charge's relaxation energy is its energy at the other's structure above its own minimum. Its phonon energy is from the cell's curvature along Q about that minimum, and its Huang–Rhys factor counts the phonons in its relaxation. A barrier on the curves is the least classical energy at which the two states meet, with the carrier at its band's edge. Tunnelling or a crossing off the line can make a real activation energy far lower, and a repulsive centre's field adds to it. Marcus's is (released − λ)²/4λ, for the mean relaxation energy λ, where the two are within twofold. A capture is inverted if it releases more than the final charge's relaxation energy. Light's energies are vertical ones, between the level and that band's edge. They're given where they lie in the gap and both charges keep the carrier on the defect, and don't show that it glows. A width is at half height, for a Gaussian. It takes one vibration along the line for all those in the cell, and so is narrower than they would give wherever soft and stiff ones both take part. A cross-section is for direct capture by many phonons alone, into one final structure, and is the coefficient over √(3kT/m), with the density-of-states mass. It leaves out capture through excited or hydrogen-like states, other vibrations, Auger capture and light, so a real one can be far larger. The carrier is taken to be in its band, though many oxides trap holes by themselves. A host's atom between the sites, with an empty site beside it, has sometimes just swung aside by about 1 Å, with its bonds whole. A small v is a vacancy.", "notes_with_values_in_HSE06_unless_they_name_another_method": ["Some of these results are doubtful; see the notes after them."], "band_gap_eV": {"HSE06": 7.82, "DD-r²SCAN": 10.58, "HISS": 8.97, "r²SCAN": 6.61}, "level_above_valence_band_eV": {"HSE06": 1.41, "DD-r²SCAN": 3.25, "HISS": 2.04, "r²SCAN": 0.61}, "distance_between_the_minima_u½Å": {"HSE06": 9.75, "DD-r²SCAN": 10.05, "HISS": 10.03, "r²SCAN": 9.78}, "longest_move_of_an_atom_Å": {"HSE06": 0.72, "DD-r²SCAN": 0.8, "HISS": 0.73, "r²SCAN": 0.72}, "part_of_each_relaxation_energy_from_ions_beyond_the_cell_eV": 0.33, "states": [{"charge": 1, "net_spin_μB": 1, "structure_in_HSE06": "One B lies between the sites, with 3 O at 1.35 to 1.38 Å. One K lies between the sites, with 7 O at 2.45 to 2.92 Å, 1 B at 2.84 Å and 2 Si at 3.00 to 3.05 Å. A 4-fold site of Si is empty, 1.01 Å from the B and 2.19 Å from the K. Those two atoms are 2.84 Å apart.", "relaxation_is_a_rough_one_from_an_extended_curve_in": "r²SCAN", "relaxation_energy_eV": {"HSE06": 1.48, "DD-r²SCAN": 2.29, "HISS": 1.99, "r²SCAN": 1.61}, "phonon_energy_meV": {"HSE06": 19, "DD-r²SCAN": 18, "HISS": 19, "r²SCAN": 18}, "Huang_Rhys_factor": {"HSE06": 65.0, "DD-r²SCAN": 110.0, "HISS": 92.0, "r²SCAN": 73.0}}, {"charge": 0, "net_spin_μB": 0, "structure_in_HSE06": "One B lies 0.32 Å from a 4-fold site of Si, with 4 O at 1.42 to 1.52 Å. One K lies between the sites, with 7 O at 2.39 to 3.09 Å, 1 B at 2.79 Å and 2 Si at 2.94 to 2.97 Å. Those two atoms are 2.79 Å apart.", "relaxation_energy_eV": {"HSE06": 2.18, "DD-r²SCAN": 2.36, "HISS": 2.34, "r²SCAN": 2.0}, "phonon_energy_meV": {"HSE06": 42, "DD-r²SCAN": 39, "HISS": 42, "r²SCAN": 39}, "Huang_Rhys_factor": {"HSE06": 47.0, "DD-r²SCAN": 54.0, "HISS": 50.0, "r²SCAN": 45.0}}], "electron_capture": {"reaction": "B_Si–K_i(+1) + e⁻ → B_Si–K_i(0)", "centre": "attractive", "energy_released_eV": {"HSE06": 6.42, "DD-r²SCAN": 7.33, "HISS": 6.94, "r²SCAN": 6.0}, "barrier_on_the_curves_eV": {"HSE06": "over 2.5", "DD-r²SCAN": "over 2.5", "HISS": "over 2.5", "r²SCAN": "over 2.5"}, "Marcus's_barrier_eV": {"HSE06": "over 2.5", "DD-r²SCAN": "over 2.5", "HISS": "over 2.5", "r²SCAN": 2.44}, "emitted_light_eV": {"HSE06": 4.24, "DD-r²SCAN": 4.97, "HISS": 4.6, "r²SCAN": 4.0}, "its_width_at_0_K_eV": {"HSE06": 0.51, "DD-r²SCAN": 0.51, "HISS": 0.51, "r²SCAN": 0.51}, "absorbed_light_that_frees_the_carrier_eV": {"DD-r²SCAN": 9.61, "HISS": 8.92}, "doubts_on_the_cross_section": "The coupling along the line is very weak, as it is where symmetry forbids it, so other vibrations, or a band just past the edge, may carry the capture. An attractive centre often captures much faster through its hydrogen-like states.", "direct_multiphonon_cross_section_at_300_K_cm²": {"HSE06": "under 1e-24", "HISS": "under 1e-24"}, "in_HSE06": {"coupling_eV_per_u½Å": 0.0, "coupling_taken_at": "B_Si–K_i(+1)", "Sommerfeld_factor_at_300_K": 25.0}}, "hole_capture": {"reaction": "B_Si–K_i(0) + h⁺ → B_Si–K_i(+1)", "centre": "neutral", "energy_released_eV": {"HSE06": 1.41, "DD-r²SCAN": 3.25, "HISS": 2.04, "r²SCAN": 0.61}, "barrier_rests_on_an_extended_curve_in": "HSE06, DD-r²SCAN, HISS and r²SCAN", "barrier_on_the_curves_eV": {"HISS": 0.01}, "Marcus's_barrier_eV": {"HSE06": 0.02, "DD-r²SCAN": 0.09, "HISS": 0.0, "r²SCAN": 0.2}, "emitted_light_eV": {"DD-r²SCAN": 0.97}, "absorbed_light_that_frees_the_carrier_eV": {"HSE06": 3.58, "DD-r²SCAN": 5.61, "HISS": 4.37, "r²SCAN": 2.61}, "doubts_on_the_cross_section": "The coupling along the line is very weak, as it is where symmetry forbids it, so other vibrations, or a band just past the edge, may carry the capture.", "direct_multiphonon_cross_section_at_300_K_cm²": {"HSE06": 9.7e-17, "HISS": 5.2e-15}, "its_range_among_the_hybrids_in_decades": 1.7, "in_HSE06": {"coupling_eV_per_u½Å": 0.0033, "coupling_taken_at": "B_Si–K_i(+1)", "Sommerfeld_factor_at_300_K": 1.0, "coefficient_at_300_K_cm³_per_s": 5.5e-10, "cross_section_cm²": {"150 K": 2.8e-17, "450 K": 1.9e-16}, "its_activation_energy_near_300_K_eV": 0.05}}, "agreement_between_methods": {"the_level_lies": {"in the gap's lower half": "HSE06, DD-r²SCAN, HISS and r²SCAN"}, "the_lower_barrier_on_the_curves_is": {"the hole's": "HSE06, DD-r²SCAN, HISS and r²SCAN"}, "the_electron's_capture_is": {"inverted": "HSE06, DD-r²SCAN, HISS and r²SCAN"}, "the_hole's_capture_is": {"not inverted": "HSE06 and r²SCAN", "inverted": "DD-r²SCAN and HISS"}, "range_of_λ_among_the_hybrids_as_percent_of_its_mean": 23}, "atoms_in_HSE06": {"orbital_that_takes_the_carrier": "By Löwdin's projections at x = 0.43 and one k-point, which can make like atoms differ, it has 81% on O4 (mostly p) and 6% on O8 (mostly p), and 1% on the half of the atoms that is furthest from the defect.", "bonds_and_near_distances_that_change_most_Å_from_+1_to_0": ["O4–B1 2.793 → 1.492", "O2–K1 2.921 → 3.090", "O3–B1 1.382 → 1.524", "O6–K1 2.631 → 2.755", "O5–K1 2.574 → 2.470", "O2–B1 1.358 → 1.449"], "columns": "atom | place at x = 0, in Å from the defect's middle | move to x = 1, in Å | moments at x = 0 and 1, in μB | Bader charges likewise", "nearest_atoms": ["B1 | -0.90 0.82 -0.03 | 0.57 -0.22 -0.39 | 0.00 0.00 | 2.44 2.46", "K1 | 0.92 -1.31 0.42 | 0.15 -0.13 0.43 | 0.01 0.00 | 0.85 0.84", "O1 | -1.27 1.26 -1.25 | 0.13 -0.02 -0.15 | 0.00 0.00 | -1.64 -1.65", "O2 | 0.04 1.46 0.72 | 0.00 0.01 -0.03 | 0.01 0.00 | -1.65 -1.66", "O3 | -1.37 -0.39 0.44 | 0.30 -0.20 -0.26 | 0.00 0.00 | -1.66 -1.64", "O4 | 1.40 0.16 -1.47 | -0.50 -0.09 0.39 | 0.84 0.00 | -0.89 -1.65", "O5 | 2.71 -0.51 2.09 | 0.25 0.01 0.05 | 0.00 0.00 | -1.68 -1.68", "O6 | 1.42 -3.21 -1.32 | 0.04 0.05 0.06 | 0.00 0.00 | -1.68 -1.68", "Si1 | 2.58 0.85 -2.39 | -0.50 -0.25 0.38 | 0.04 0.00 | 3.33 3.35", "O7 | 3.95 1.03 -1.58 | -0.49 -0.29 0.41 | 0.00 0.00 | -1.67 -1.68", "O8 | 2.66 -0.24 -3.56 | -0.28 -0.18 0.32 | 0.06 0.00 | -1.64 -1.68"]}, "curves_in_HSE06": {"columns": "x | Q in u½Å | the cell's energy in eV above its own minimum, of B_Si–K_i(+1) | of B_Si–K_i(0). Brackets mark a point that the curve leaves out, as one charge's electrons are changing their state there or before it, and a dash one that wasn't obtained.", "points": ["-0.69 | -6.78 | 2.617 | 5.704", "-0.53 | -5.15 | 1.422 | 4.235", "-0.36 | -3.54 | 0.627 | 3.161", "-0.20 | -1.96 | 0.177 | 2.421", "0.00 | 0.00 | 0.000 | 1.846", "0.14 | 1.39 | 0.074 | 1.590", "0.29 | 2.79 | 0.270 | 1.393", "0.43 | 4.18 | 0.548 | 1.193", "0.57 | 5.57 | 0.852 | 0.936", "0.71 | 6.97 | (1.086) | 0.596", "0.86 | 8.36 | (1.151) | 0.217", "1.00 | 9.75 | (1.152) | 0.000", "1.13 | 11.00 | (1.539) | 0.367", "1.16 | 11.30 | (1.776) | 0.616", "1.22 | 11.91 | (2.570) | 1.449", "1.28 | 12.45 | – | 2.670"]}, "host_crystal": {"primitive_cell_Å": ["4.9192 0.0000 0.0000", "-2.4596 4.2602 0.0000", "0.0000 0.0000 5.4160"], "supercell_matrix": [[-2, 1, 0], [-2, -3, 0], [2, 1, 2]], "nearest_image_Å": 13, "means_over_directions_in_r²SCAN": {"optical_permittivity": 2.4, "static_permittivity": 4.5, "mean_longitudinal_optical_phonon_meV": 124}, "masses_of_one_band_and_valley_in_HSE06": {"electron": {"density_of_states": 0.49, "harmonic_mean": 0.49}, "hole": {"density_of_states": 4.2, "harmonic_mean": 3.0}}}, "notes_on_the_results": {"notes_with_values_in_HSE06_unless_they_name_another_method": ["In B_Si–K_i(+1), B has left its site.", "When the lowest B_Si–K_i(0) was given a hole, it relaxed to a state 0.48 eV above the lowest B_Si–K_i(+1).", "In HSE06, DD-r²SCAN, HISS and r²SCAN the carrier changes its orbital on the defect between the minima. The curves keep to one orbital, so barriers beyond that change are less sure.", "In HSE06, DD-r²SCAN, HISS and r²SCAN an atom moves by over 0.6 Å, so one straight vibration describes the change only roughly.", "In DD-r²SCAN and r²SCAN an atom ended over 0.25 Å from its start, so the values are for another structure than HSE06's.", "A level that involves a strongly relaxed state can depend on the cell. "]}, "run_times": ["HSE06 relaxation and search for lower electronic states in our DFT code, 4 runs (145 atoms): 17 to 37 s each on one H100.", "HSE06 in our DFT code: both charges' relaxations, the points of both curves, and the searches for lower electronic states (145 atoms): 165 s on one H100.", "HSE06 relaxation of the perfect supercell, and band edges in the primitive cell, in our DFT code (144 atoms): 15 s on one H200.", "HSE06 electron–phonon couplings with the band edges in our DFT code (145 atoms): 146 s on one H100.", "DD-r²SCAN in our DFT code: both charges' relaxations, the points of both curves, and the searches for lower electronic states (145 atoms): 278 s on one H100.", "DD-r²SCAN relaxation of the perfect supercell, and band edges in the primitive cell, in our DFT code (144 atoms): 14 s on one H200.", "HISS in our DFT code: both charges' relaxations, the points of both curves, and the searches for lower electronic states (145 atoms): 251 s on one H100.", "HISS relaxation of the perfect supercell, and band edges in the primitive cell, in our DFT code (144 atoms): 24 s on one H200.", "r²SCAN in our DFT code: both charges' relaxations, the points of both curves, and the searches for lower electronic states (145 atoms): 603 s on 32 vCPUs (Intel Xeon 6975P-C).", "r²SCAN relaxation of the perfect supercell, and band edges in the primitive cell, in our DFT code (144 atoms): 10 s on 32 vCPUs (AMD EPYC)."]}